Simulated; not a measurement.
{"formula": "SrMn3O6", "space_group": "Cc", "property": "relaxed structure and formation energy", "method": {"name": "r²SCAN+U (U = 1.7 eV on Mn)", "program": "dft", "known_error": "On oxides and halides with a U in our tests, it missed measured formation enthalpies by 0.03 eV per atom and volumes by 1% on average. Its competing phases and elements may have used any of our builds. Put on one zero, their energies agreed within 0.13 meV per atom in nine of ten, but about one magnetic run in fifty ended in another state."}, "notes": ["A learned potential took the relaxation's first steps, and DFT finished it. No distortion of lower symmetry was looked for, except any that an order of spins or orbitals brings, so the crystal may be unstable against one.", "The hull is built from a list of measured and predicted phases of these elements, in the same method. Most of those were relaxed by a learned potential and then loosely by DFT, which in a few left the potential's cell as it was.", "The energies of the metals with a U, and of O₂, F₂ and Cl₂, each have a shift that is fitted to measured formation enthalpies.", "A label such as Mn1 counts that element's sites, in the structure's order.", "The formation energy is relative to fcc Sr (ferromagnetic in r²SCAN, unlike the real metal; the moments lower that metal by about 8 meV per Sr atom), Mn's fitted energy and O₂'s fitted energy.", "In our tests on oxides, the gap in r²SCAN with a U missed measured ones by 0.5 eV on average, and was about as often too wide as too narrow.", "r²SCAN+U can choose the wrong magnetic order, or give one to a crystal that really has none.", "With a U, an order of the d orbitals can distort a crystal far more than it really does."], "caution": "Some of these results are doubtful; see the notes after them.", "values": {"formation_energy_eV_per_atom": -2.215, "energy_above_hull_meV_per_atom": 77, "band_gap_eV": 1.07, "gap_is_direct": false, "least_direct_gap_eV": 1.09, "density_g_per_cm3": 4.74, "volume_Å3_per_atom": 12.2, "magnetic_order": "ferromagnetic", "kind_of_order_is_decided_in_this_method": false, "net_moment_μB_per_formula_unit": 11.0, "dimensions_of_bonding": 3, "is_polar": true, "nearest_neighbours_Å": {"Mn–O": 1.86, "Sr–O": 2.51}, "neighbours": {"Sr": "7 O at 2.51 to 2.79 Å [1 more O at 3.35 Å]", "Mn1": "6 O (4 at 1.89 to 2.00 and 2 at 2.47 to 2.58 Å) [distorted MnO₆ trigonal prism]", "Mn2": "6 O at 1.86 to 1.95 Å [MnO₆ octahedron, angles 82 to 101°]", "Mn3": "6 O (5 at 1.87 to 2.08 and 1 at 2.38 Å) [MnO₆ octahedron, uneven bonds, angles 72 to 109°]", "O1, O3 and O5": "2 Mn at 1.86 to 1.92 Å (90 to 109° apart) and 2 Sr at 2.51 to 2.79 Å", "O2": "4 Mn (3 at 1.94 to 2.08 and 1 at 2.38 Å) and 1 Sr at 2.51 Å", "O4 and O6": "4 Mn (3 at 1.91 to 2.04 and 1 at 2.47 to 2.58 Å)"}, "shortest_distances_of_other_pairs_Å": {"Mn–Mn": 2.67, "Sr–Mn": 3.25}, "lowest_mixture_of_other_formulas": [{"formula": "SrMn7O12", "space_group": "Im-3", "share_of_atoms": 0.667, "formation_energy_eV_per_atom": -2.163, "structure_is_from": "the Materials Project"}, {"formula": "SrMnO3", "space_group": "C222_1", "share_of_atoms": 0.333, "formation_energy_eV_per_atom": -2.551, "structure_is_from": "the Materials Project"}], "energy_above_that_mixture_meV_per_atom": 77}, "structure": {"cell": {"a": 7.335, "b": 13.495, "c": 4.934, "beta": 92.43}, "sites": [["Sr", "4a", 0, 0.2165, 0], ["Mn", "4a", 0.0076, 0.4098, 0.5474], ["Mn", "4a", 0.1869, 0.0574, 0.4195], ["Mn", "4a", 0.3255, 0.437, 0.9597], ["O", "4a", 0.0196, 0.1535, 0.5234], ["O", "4a", 0.0278, 0.0345, 0.1028], ["O", "4a", 0.189, 0.343, 0.7619], ["O", "4a", 0.1885, 0.4543, 0.3089], ["O", "4a", 0.3194, 0.1531, 0.2428], ["O", "4a", 0.3318, 0.0445, 0.7536]], "relaxed_in": "r²SCAN+U (U = 1.7 eV on Mn)", "before_relaxation": {"source": "a calculated one from the Alexandria database", "space_group": "Cmc2_1", "cell": {"a": 7.423, "b": 13.773, "c": 4.996}, "sites": [["Sr", "4a", 0, 0.2159, 0], ["Mn", "4a", 0, 0.4104, 0.4508], ["Mn", "8b", 0.1801, 0.0605, 0.5591], ["O", "4a", 0, 0.0342, 0.8728], ["O", "4a", 0, 0.1543, 0.4667], ["O", "8b", 0.1779, 0.4567, 0.7196], ["O", "8b", 0.1849, 0.3432, 0.2496]]}}, "notes_on_the_results": {"notes": ["Opposed spins lay about as low or lower in the rougher runs, and that order may not have been relaxed in the structure by which parallel spins then gained, so the kind of order isn't decided.", "The crystal's relaxation began in space group Cmc2_1 with 20 atoms in the primitive cell, and didn't keep that symmetry.", "Through its 7 O, Sr shares faces with 2 Mn, an edge with 1 Mn, and corners with 6 Sr and 8 Mn. Through its 6 O, Mn1 shares edges with 1 Sr and 6 Mn, and corners with 2 Sr and 2 Mn (Mn–O–Mn 150 to 155°). Through their 6 O, Mn2 and Mn3 each share faces with 1 Sr and 1 Mn, edges with 4 Mn, and corners with 3 Sr and 3 Mn (Mn–O–Mn 140 to 155°).", "No other structure of this formula was found to lie lower.", "The gap depends on the magnetic order: on the k-points of the final runs in r²SCAN+U, an order with opposed spins at +4.4 meV per Mn has a gap about 0.4 eV wider than the given order's.", "Occupations of the d shells' natural orbitals, out of 1 for each spin, with U = 1.7 eV on Mn: Mn1, majority 0.99 × 3, 0.97, 0.53 and minority 0.25, 0.10, 0.08, 0.07, 0.06; Mn2, majority 0.99 × 3, 0.53, 0.50 and minority 0.32, 0.29, 0.13, 0.12 × 2; Mn3, majority 0.99 × 3, 0.95, 0.49 and minority 0.25, 0.15, 0.10, 0.09, 0.08.", "The electrons with a U may settle in several states, and this is the lowest that a search found in this cell. The orbitals with a U have less symmetry than the starting structure, and the atoms were free to follow.", "The band gap is indirect, from a point near k = (0.5, 0.06, 0.12) to a point near k = (0.11, 0.11, −0.43). Both edges of the gap belong to the majority spin. The least direct gap within one spin lies at a point near k = (0.06, 0.88, 0.3). Here k is in the reciprocal axes of the conventional cell."]}, "run_times": {"relaxation_and_ground_state": ["The learned potential PET-OMat, first guess at the structure, which DFT may not use (20 atoms): 11 s on 4 vCPUs (AMD EPYC).", "r²SCAN+U single point, 4 runs (20 atoms, spin-polarised): from 24 s to 32 s (both of those: 24 k-points, light settings) on 4 vCPUs (AMD EPYC), summing to 1.9 min.", "r²SCAN+U single point, 85 runs (spin-polarised): from 8 s (20 atoms, 45 k-points, light settings) to 90 s (20 atoms, 120 k-points, light settings) on 16 vCPUs (AMD EPYC), summing to 35 min.", "r²SCAN+U search for the lowest filling of the orbitals, 3 runs (20 atoms, 12 k-points, spin-polarised, light settings): 31 to 48 s each on 4 vCPUs (AMD EPYC), summing to 1.9 min.", "r²SCAN+U relaxation, 17 runs (spin-polarised): from 37 s (20 atoms, 150 k-points, 6 steps) to 7.3 min (40 atoms, 45 k-points, 19 steps) on 16 vCPUs (AMD EPYC), summing to 30 min.", "r²SCAN+U single point with band energies, 3 runs (20 atoms, 160 k-points, spin-polarised): from 71 s (bands at 30 k-points) to 85 s (bands at 164 k-points) on 16 vCPUs (AMD EPYC), summing to 3.9 min.", "Together these used 19 vCPU-hours."]}}